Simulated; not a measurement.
{"formula": "Tm(HCO2)3", "space_group": "R3m", "property": "refractive index and optical absorption", "method": {"name": "r²SCAN by independent particles, moved to HSE06's gap, without excitons, local fields, phonons or spin–orbit coupling", "program": "our DFT code"}, "notes": ["The 4f electrons of Tm are held in the core, so every transition from or to them is missing, and the real crystal can absorb light below these onsets.", "Coordinates of k are in the reciprocal axes of the conventional cell.", "The remaining notes are on the crystal's structure and ground state.", "Tm is calculated as trivalent, with its 4f electrons held in the core, so their moment and levels are left out. Its PAW file is pslibrary's, regenerated with an added f projector that was set by agreement with VASP.", "Tm's empty 4f level may really lie below the conduction band, and narrow the gap.", "The gap in r²SCAN is usually too narrow, unless a real 4f level lies inside it."], "values": {"refractive_index_at_long_wavelengths": 1.71, "electronic_permittivity": 2.94, "refractive_index_at_589_nm": 1.73, "refractive_index_at_589_nm_by_polarisation": {"across c": 1.74, "along c": 1.71}, "birefringence_at_long_wavelengths": 0.024, "birefringence_at_589_nm": 0.029, "abbe_number": 55, "onset_of_direct_absorption_at_1_per_μm_eV": 6.06, "onset_above_band_gap_eV": 0.26, "onset_of_direct_absorption_at_10_per_μm_eV": 6.97, "direct_absorption_at_589_nm_per_μm": 0, "efficiency_of_an_ideal_solar_cell_0.5_μm_thick_by_direct_absorption_percent": 0.0}, "structure": {"cell": {"a": 10.248, "c": 3.908}, "sites": [["Tm", "3a", 0, 0, 0], ["H", "9b", 0.1613, 0.8387, 0.4809], ["C", "9b", 0.1794, 0.8206, 0.2134], ["O", "9b", 0.1302, 0.8698, 0.9833], ["O", "9b", 0.2497, 0.7503, 0.159]], "relaxed_in": "r²SCAN", "starting_structure": "a calculated one from the Materials Project"}, "ground_state": {"method": "r²SCAN", "program": "our DFT code", "energy_above_hull_meV_per_atom": 132, "magnetic_order_without_4f_moments": "none"}, "notes_on_the_results": {"notes": ["Every transition is moved up by 1.31 eV, which makes the least direct gap 5.80 eV, as in HSE06. That is also its band gap.", "The transition across r²SCAN's least direct gap, at the zone-boundary point k = (0, 1, 0.5), is weak: its Kane energy 2|p|²/m is 0.18 eV, as a mean over polarisations (0.11 across c and 0.31 along c). Several states lie at each end, and the Kane energy is summed over those at one end. The first transition at that point whose mean Kane energy is 1 eV or more lies 1.15 eV higher.", "Some polarisation reaches 1 per μm at 5.85 eV, and at 6.29 eV all of them do, a spread of 0.44 eV. By axis, it is first reached at 6.29 eV across c and 5.85 eV along c.", "Up to 13 eV, the mean ε₂, smoothed, has peaks of 3.5 at 7.7 eV and 4.1 at 11.1 eV.", "The onsets share the error of HSE06's gap. In our tests on crystals other than halides to which it gave 4 to 6 eV, HSE06 missed 14 measured band gaps by 0.4 eV on average, nearly always too narrow, and 28 edges of absorption by as much, either way."], "on_the_method": {"known_error": "We have no test with 4f electrons held in the core, and in our tests on 54 other crystals with direct gaps over 1.2 eV, it missed the refractive index measured below the gap by 3% on average."}}, "run_times": {"this_property": ["Our DFT code, HSE06 single point with band energies (13 atoms, 54 k-points, bands at 1 k-point): 22 s on 16 vCPUs (AMD EPYC).", "Our DFT code, r²SCAN single point with independent-particle optics, 2 runs (13 atoms, 175 k-points): 13 s (1 k-point for the optics, 25 empty bands) and 3.7 min (36 empty bands) on 4 vCPUs (AMD EPYC).", "Together these used 21 vCPU-minutes."]}}